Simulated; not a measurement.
{"material": "amorphous SiO₂", "defect": "C in place of O", "method": "These results are calculated by density functional theory, in the hybrid HSE06 unless a key names another functional. The film is modelled by 6 periodic cells, with no surface, which were chosen from 12 for a low energy, a wide gap and few dangling bonds. First the learned potential PET-MAD-S 1.6 quenched them from the melt at about 80 K/ps, with springs to keep hot anions from pairing. r²SCAN then aged each by keeping whichever of over 100 local disturbances lowered it, and r²SCAN+rVV10 relaxed it to zero stress. Plain r²SCAN then relaxed its atoms once more. Each site is a random O atom of a cell. The film only relaxes about the defect, and isn't melted or annealed with it, so an impurity that was there during growth may be bonded otherwise. Our plane-wave PAW DFT code relaxed each charge at fixed volume and spin, first in r²SCAN (500 eV) from distorted starts and from the neighbouring charges' structures, and then in HSE06 (450 eV) from the best of those, at the k-point (¼, ¼, ¼), with Γ too for the band edges. Spin–orbit coupling and zero-point motion are left out. Charged cells have Kumagai and Oba's correction, and vertical levels that of Gake et al., both in our own code, with the film's dielectric constants from perturbation theory in r²SCAN, at Γ in one to three of its cells.", "known_error": "In our tests, mostly on vacancies, H and main-group guests in oxides and nitrides, a site's thermodynamic level in HSE06 moved by 0.05 eV in VASP at the same structures (root mean square), by 0.2 in a cell four times as large, and by 0.2 with 60% more starts, which moved a mean of six sites by 0.1. Most hardly moved, and a few by 1 eV or more. Those starts moved HSE06's vertical levels by 0.4 eV, and formation energies in both HSE06 and r²SCAN by 0.2, apart from two sites in Si₃N₄. Where we compared them, HSE06's gaps of such cells lay from about 1.5 eV under measured ones (SiO₂ and AlN) to about 1 over (Nb₂O₅), so whether a level near an edge is in a real film's gap isn't settled.", "check_against_measurements": "In HSE06, eleven vertical levels in amorphous oxides were 0.9 eV from measured absorption, photoemission and detrapping energies (root mean square), which misses our bar of 0.6, though an absorption also has the attraction that these leave out. The error in a change was 1.2 eV, against 2.1 for predicting none. HSE06's thermodynamic levels in two silicate glasses failed against redox potentials in melts: under 80% of pairs were in order, and changes were worse than predicting none. A melt compensates each charge and these cells don't, and the errors follow the defect's charge, by about 1 eV for each unit.", "warnings": ["Some of these results are doubtful; see the notes after them."], "definitions": "A level is the Fermi level at which two relaxed charges are equal in energy, whatever barrier lies between them. A vertical level keeps the atoms of its first charge, and has no attraction between electron and hole. Each method's edges are its own highest filled and lowest empty levels of the same cell with nothing added. They can be tail states, and they and the film's own traps can lie on the miscoordinated atoms that a fast quench leaves. U is the level at which a charge gains an electron less that at which it loses one. It is given only at sites where every carrier is on or beside the defect, so its mean needn't be the difference of the mean levels. A carrier counts as spread if under about half of it lies in a sphere of 15 atoms' volume. So small a cell can't hold a shallow, hydrogen-like state. A state with no unpaired electron is spin-restricted. Each method has its own state of each charge, which is the lowest that it found, except that one with a spread carrier has to be 0.7 eV lower to count, and one with a carrier trapped elsewhere 0.5 eV. Charges that weren't tried can be lower, as the film itself can trap further carriers. A bond is any contact within 0.45 Å of the covalent radii's sum that no third atom bridges at over 80°. Formation energies have the Fermi level at the method's own valence edge, and exchange atoms with graphite and O₂ molecules. They leave out what the glass itself gained, where undoing the defect shows a gain. An atom's spin or share is that in its Voronoi cell.", "charges_tried": ["+2", "+1", "0", "−1", "−2"], "site": "2 of 6", "place_angstrom": [8.32, 3.77, 4.19], "bonds_of_the_O_that_was_there_in_r2scan": "Si at 1.63, Si at 1.63 Å", "the_host_cells_atoms_by_number_of_bonds_in_r2scan": {"O": {"2": 72}, "Si": {"4": 36}}, "structure_before_relaxing_made_from_the_r2scan_host": {"lattice_angstrom": [[11.727, 0.015, -0.007], [0.015, 11.403, 0.171], [-0.007, 0.171, 11.573]], "positions_angstrom": {"O1": [3.82, 2.45, 1.67], "O2": [4.86, 1.62, 11.24], "O3": [5.85, 9.45, 1.54], "O4": [7.17, 10.68, 3.38], "O5": [0.85, 3.22, 7.81], "O6": [8.36, 8.76, 2.03], "O7": [6.43, 3.31, 5.99], "O8": [9.11, 4.17, 11.43], "O9": [11.18, 3.27, 10.03], "O10": [3.22, 9.47, 1.35], "O11": [1.16, 5.36, 11.24], "O12": [7.91, 1.78, 7.53], "O13": [8.79, 6.46, 0.84], "O14": [11.63, 5.28, 2.88], "O15": [5.78, 6.83, 11.23], "O16": [3.09, 5.37, 9.44], "O17": [7.32, 2.04, 10.7], "O18": [3.64, 5.29, 0.4], "O19": [8.17, 5.28, 6.36], "O20": [9.35, 11.15, 6.89], "O21": [2.46, 0.52, 0.26], "O22": [4.16, 6.84, 4.23], "O23": [1.59, 3.27, 2.78], "O24": [9.71, 1.6, 11.51], "O25": [4.35, 0.02, 2.32], "O26": [10.11, 4.2, 7.78], "O27": [1.82, 3.36, 5.32], "O28": [9.74, 2.1, 5.67], "O29": [3.39, 2.97, 7.4], "O30": [10.5, 1.63, 8.13], "O31": [2.71, 7.66, 7.98], "O32": [7.91, 6.12, 9.99], "O33": [2.26, 5.29, 6.94], "O34": [10.15, 9.5, 11.03], "O35": [11.37, 3.28, 1.02], "O36": [10.45, 6.17, 10.46], "O37": [9.48, 6.71, 3.33], "O38": [6.07, 1.78, 3.05], "O39": [0.41, 8.67, 6.94], "O40": [2.91, 10.07, 10.35], "O41": [8.49, 11.21, 10.05], "O42": [2.39, 10.21, 7.74], "O43": [5.48, 5.63, 2.1], "O44": [10.49, 5.0, 5.21], "O45": [3.56, 0.79, 8.89], "O46": [9.61, 8.83, 5.98], "O47": [8.69, 1.38, 3.32], "O48": [3.83, 4.37, 3.79], "O49": [10.86, 8.05, 1.54], "O50": [5.88, 4.16, 11.47], "O51": [2.65, 8.63, 5.55], "O52": [0.72, 6.24, 8.84], "O53": [0.58, 7.9, 10.9], "O54": [0.8, 9.96, 0.5], "O55": [4.88, 9.89, 8.46], "O56": [7.2, 9.56, 7.13], "O57": [11.51, 7.32, 4.8], "O58": [6.25, 5.4, 4.52], "O59": [7.83, 11.16, 0.94], "O60": [7.63, 8.71, 10.56], "O61": [7.03, 0.81, 5.27], "O62": [10.34, 6.71, 7.13], "O63": [10.8, 2.86, 3.47], "O64": [5.33, 1.24, 7.14], "O65": [3.54, 1.84, 4.09], "O66": [5.32, 2.93, 9.14], "O67": [4.46, 9.29, 3.81], "O68": [5.12, 8.33, 6.26], "O69": [9.31, 9.15, 8.58], "O70": [6.15, 7.63, 8.66], "O71": [2.7, 3.19, 10.94], "Si72": [8.33, 0.85, 11.11], "Si73": [0.28, 6.41, 10.38], "Si74": [0.06, 3.68, 2.53], "Si75": [5.88, 2.74, 10.65], "Si76": [4.47, 9.85, 2.3], "Si77": [10.8, 6.07, 4.03], "Si78": [5.82, 8.86, 7.63], "Si79": [11.47, 8.79, 0.22], "Si80": [9.37, 1.3, 7.03], "Si81": [6.67, 1.8, 6.49], "Si82": [3.46, 10.57, 8.91], "Si83": [10.33, 3.1, 11.4], "Si84": [8.88, 9.63, 10.06], "Si85": [6.84, 7.34, 10.1], "Si86": [11.11, 3.1, 8.43], "Si87": [3.4, 1.83, 0.23], "Si88": [8.82, 9.66, 7.13], "Si89": [2.02, 8.8, 7.04], "Si90": [7.33, 9.98, 1.93], "Si91": [4.92, 5.55, 3.63], "Si92": [2.36, 10.31, 0.25], "Si93": [4.12, 8.26, 4.99], "Si94": [10.93, 7.91, 6.2], "Si95": [4.49, 1.52, 2.82], "Si96": [7.23, 0.81, 3.68], "Si97": [7.3, 4.45, 5.26], "Si98": [9.41, 2.56, 4.17], "Si99": [9.04, 5.75, 11.09], "Si100": [2.69, 3.24, 3.97], "Si101": [2.24, 6.15, 8.3], "Si102": [2.64, 4.81, 10.9], "Si103": [4.38, 2.0, 8.19], "Si104": [9.36, 7.51, 1.93], "Si105": [5.25, 5.38, 0.51], "Si106": [9.77, 5.28, 6.65], "Si107": [2.07, 3.68, 6.87], "C108": [8.32, 3.77, 4.19]}}, "gap_in_hse06_ev": 7.51, "gap_in_r2scan_ev": 6.36, "levels": [{"charges": "+2/+1", "above_valence_edge_in_hse06_ev": 1.64, "below_conduction_edge_in_hse06_ev": 5.88, "above_valence_edge_in_r2scan_ev": 0.73}, {"charges": "+1/0", "above_valence_edge_in_hse06_ev": 2.64, "below_conduction_edge_in_hse06_ev": 4.87, "above_valence_edge_in_r2scan_ev": 1.83}, {"charges": "0/−1", "above_valence_edge_in_hse06_ev": 5.53, "below_conduction_edge_in_hse06_ev": 1.98, "above_valence_edge_in_r2scan_ev": 4.42}, {"charges": "−1/−2", "above_valence_edge_in_hse06_ev": 6.09, "below_conduction_edge_in_hse06_ev": 1.43, "above_valence_edge_in_r2scan_ev": 5.2}], "vertical_levels": [{"from_charge": "+2", "to_charge": "+1", "above_valence_edge_in_hse06_ev": 3.71, "below_conduction_edge_in_hse06_ev": 3.81}, {"from_charge": "+1", "to_charge": "+2", "above_valence_edge_in_hse06_ev": -1.05, "below_conduction_edge_in_hse06_ev": 8.56, "notes_on_hse06": ["Here it lies within the valence band."]}, {"from_charge": "+1", "to_charge": "0", "above_valence_edge_in_hse06_ev": 4.66, "below_conduction_edge_in_hse06_ev": 2.85}, {"from_charge": "0", "to_charge": "+1", "above_valence_edge_in_hse06_ev": 0.08, "below_conduction_edge_in_hse06_ev": 7.43}, {"from_charge": "−1", "to_charge": "0", "above_valence_edge_in_hse06_ev": 2.52, "below_conduction_edge_in_hse06_ev": 4.99}, {"from_charge": "−1", "to_charge": "−2", "above_valence_edge_in_hse06_ev": 7.81, "below_conduction_edge_in_hse06_ev": -0.3, "notes_on_hse06": ["Here it lies within the conduction band."]}, {"from_charge": "−2", "to_charge": "−1", "above_valence_edge_in_hse06_ev": 4.23, "below_conduction_edge_in_hse06_ev": 3.28}], "u_by_charge_in_hse06_ev": {"+1": 1.0, "0": 2.89, "−1": 0.56}, "states_in_hse06": [{"charge": "+2", "unpaired_electrons": 0, "carriers": "on or beside the defect", "lowest_of_the_charges_tried_at_fermi_levels": "below 1.64 eV", "formation_energy_in_r2scan_ev": 4.7, "correction_included_in_hse06_ev": 1.64, "bonds_of_the_added_C": "O at 1.25, Si at 1.91, Si at 1.93 Å", "new_bonds_between_anions": ["O44–C108 at 1.25 Å"], "unpaired_electrons_tried_in_either_method": [0, 2], "starts": {"HSE06": 1, "r²SCAN": 11}, "largest_force_ev_per_angstrom": 0.032, "relaxed_positions_of_atoms_that_moved_over_0.15_angstrom": {"O3": [5.89, 9.42, 1.78], "O4": [7.45, 10.94, 3.28], "O5": [0.32, 3.44, 7.57], "O6": [8.45, 8.95, 1.85], "O7": [6.6, 3.32, 5.94], "O11": [1.3, 5.41, 11.34], "O12": [7.71, 1.6, 7.54], "O13": [8.77, 6.56, 0.72], "O14": [11.53, 5.15, 2.86], "O15": [6.11, 6.65, 11.24], "O17": [7.31, 2.07, 10.45], "O18": [3.8, 5.34, 0.4], "O19": [7.47, 5.47, 7.26], "O22": [4.08, 6.97, 4.0], "O26": [9.56, 4.18, 8.34], "O28": [9.66, 2.15, 5.83], "O29": [2.89, 2.78, 7.67], "O30": [10.25, 1.64, 8.25], "O32": [8.21, 6.12, 9.71], "O34": [10.26, 9.55, 10.88], "O35": [11.32, 3.13, 1.11], "O36": [10.59, 6.13, 10.53], "O37": [9.52, 6.92, 3.18], "O38": [6.07, 1.94, 3.02], "O39": [0.31, 8.28, 6.99], "O42": [2.23, 10.04, 7.81], "O43": [5.59, 5.5, 2.19], "O44": [8.42, 5.1, 5.02], "O45": [3.59, 0.63, 8.85], "O46": [9.56, 8.63, 6.0], "O47": [8.59, 1.91, 3.41], "O49": [10.92, 8.07, 1.37], "O51": [2.53, 8.54, 5.57], "O53": [0.68, 7.94, 10.79], "O55": [4.8, 9.78, 8.37], "O57": [11.14, 6.59, 5.2], "O58": [6.0, 5.59, 4.85], "O59": [7.59, 11.23, 0.75], "O62": [9.91, 6.62, 7.54], "O63": [11.11, 2.64, 3.65], "O64": [5.07, 1.46, 6.93], "O66": [5.15, 2.9, 9.08], "O67": [4.34, 9.46, 3.95], "O68": [5.06, 8.19, 6.22], "Si72": [8.24, 0.87, 10.99], "Si73": [0.43, 6.41, 10.42], "Si77": [10.55, 5.91, 3.87], "Si79": [11.56, 8.84, 0.09], "Si80": [9.22, 1.21, 7.09], "Si82": [3.4, 10.43, 8.89], "Si86": [10.82, 3.13, 8.54], "Si89": [1.9, 8.64, 7.06], "Si94": [10.7, 7.56, 6.45], "Si96": [7.24, 1.03, 3.65], "Si97": [6.96, 4.85, 5.85], "Si98": [9.67, 2.63, 4.33], "Si99": [9.19, 5.74, 11.13], "Si103": [4.16, 1.96, 8.17], "Si104": [9.4, 7.68, 1.76], "Si105": [5.39, 5.29, 0.57], "Si106": [8.85, 5.6, 8.13], "Si107": [1.79, 3.63, 6.89], "C108": [9.38, 4.53, 4.47]}}, {"charge": "+1", "unpaired_electrons": 1, "carriers": "on or beside the defect", "lowest_of_the_charges_tried_at_fermi_levels": "above 1.64 eV and below 2.64 eV", "formation_energy_in_r2scan_ev": 5.44, "correction_included_in_hse06_ev": 0.46, "bonds_of_the_added_C": "O at 1.46, Si at 1.86, Si at 1.88 Å", "new_bonds_between_anions": ["O44–C108 at 1.46 Å"], "atoms_with_most_spin": [{"atom": "C108", "spin": 0.81}], "unpaired_electrons_tried_in_either_method": [1, 3], "starts": {"HSE06": 1, "r²SCAN": 16}, "largest_force_ev_per_angstrom": 0.022, "relaxed_positions_of_atoms_that_moved_over_0.15_angstrom": {"O12": [8.06, 1.79, 7.46], "O14": [11.35, 5.15, 2.92], "O19": [7.97, 5.41, 6.72], "O20": [9.37, 11.0, 6.98], "O23": [1.65, 3.5, 2.74], "O26": [10.06, 4.05, 7.71], "O28": [9.97, 1.76, 5.61], "O37": [9.38, 6.85, 3.31], "O44": [9.91, 5.0, 5.15], "O46": [9.6, 8.67, 6.04], "O47": [8.57, 1.66, 3.29], "O57": [11.45, 7.07, 4.9], "O62": [10.41, 6.59, 7.21], "O63": [11.04, 2.6, 3.46], "Si77": [10.61, 6.08, 3.96], "Si80": [9.49, 1.15, 7.02], "Si97": [7.28, 4.57, 5.47], "Si98": [9.64, 2.44, 4.2], "Si106": [9.56, 5.3, 6.89], "C108": [8.9, 4.09, 4.65]}}, {"charge": "0", "unpaired_electrons": 0, "carriers": "on or beside the defect", "lowest_of_the_charges_tried_at_fermi_levels": "above 2.64 eV and below 5.53 eV", "formation_energy_in_r2scan_ev": 7.27, "bonds_of_the_added_C": "O at 1.48, Si at 1.88, Si at 1.89, Si at 1.90 Å", "new_bonds_between_anions": ["O44–C108 at 1.48 Å"], "other_minima": [{"uncorrected_energy_over_this_in_hse06_ev": 1.03, "unpaired_electrons": 2}], "unpaired_electrons_tried_in_either_method": [0, 2], "starts": {"HSE06": 2, "r²SCAN": 18}, "largest_force_ev_per_angstrom": 0.029, "relaxed_positions_of_atoms_that_moved_over_0.15_angstrom": {"O4": [7.38, 10.98, 3.22], "O5": [0.53, 3.43, 7.73], "O6": [8.37, 8.97, 1.84], "O7": [6.73, 3.34, 5.81], "O9": [11.29, 3.04, 10.15], "O12": [7.84, 1.64, 7.48], "O14": [11.18, 5.15, 2.81], "O17": [7.33, 2.09, 10.45], "O19": [7.91, 5.46, 6.86], "O20": [9.37, 11.0, 6.95], "O23": [1.63, 3.65, 2.82], "O26": [9.78, 4.22, 8.49], "O28": [9.69, 1.81, 5.6], "O29": [3.07, 2.87, 7.56], "O35": [11.41, 3.11, 1.11], "O37": [9.22, 6.93, 3.26], "O38": [5.91, 1.89, 3.03], "O39": [0.42, 8.38, 6.8], "O43": [5.6, 5.5, 2.11], "O44": [10.06, 4.4, 6.0], "O45": [3.64, 0.67, 8.78], "O46": [9.58, 8.62, 6.04], "O47": [8.47, 2.02, 3.3], "O48": [3.98, 4.35, 3.92], "O53": [0.65, 7.9, 11.04], "O57": [11.09, 6.71, 4.98], "O58": [6.41, 5.49, 4.53], "O59": [7.59, 11.27, 0.72], "O62": [10.27, 6.6, 7.46], "O63": [11.05, 2.63, 3.59], "O64": [5.21, 1.5, 6.92], "O65": [3.38, 1.9, 4.07], "Si72": [8.27, 0.89, 10.97], "Si77": [10.2, 5.84, 3.92], "Si86": [10.95, 3.08, 8.59], "Si90": [7.3, 10.16, 1.84], "Si94": [10.81, 7.6, 6.3], "Si96": [7.19, 1.07, 3.61], "Si97": [7.48, 4.72, 5.45], "Si98": [9.6, 2.69, 4.27], "Si104": [9.31, 7.67, 1.84], "Si106": [9.47, 5.23, 7.28], "Si107": [1.88, 3.72, 6.92], "C108": [9.24, 4.46, 4.78]}}, {"charge": "−1", "unpaired_electrons": 1, "carriers": "on or beside the defect", "lowest_of_the_charges_tried_at_fermi_levels": "above 5.53 eV and below 6.09 eV", "formation_energy_in_r2scan_ev": 11.69, "correction_included_in_hse06_ev": 0.42, "bonds_of_the_added_C": "Si at 1.81, Si at 1.82, Si at 1.96 Å", "atoms_with_most_spin": [{"atom": "C108", "spin": 0.78}], "unpaired_electrons_tried_in_either_method": [1], "starts": {"HSE06": 1, "r²SCAN": 18}, "largest_force_ev_per_angstrom": 0.041, "relaxed_positions_of_atoms_that_moved_over_0.15_angstrom": {"O5": [0.67, 3.24, 7.75], "O7": [6.65, 3.32, 5.73], "O9": [11.24, 3.15, 10.11], "O14": [11.36, 5.08, 3.0], "O19": [8.14, 5.34, 6.52], "O23": [1.66, 3.41, 2.79], "O26": [9.94, 4.22, 8.12], "O29": [3.21, 2.97, 7.54], "O37": [9.3, 6.79, 3.32], "O39": [0.39, 8.55, 6.78], "O44": [10.59, 4.81, 5.62], "O47": [8.64, 1.57, 3.33], "O57": [11.15, 7.0, 4.82], "O62": [10.26, 6.73, 7.31], "O63": [11.06, 2.5, 3.57], "O64": [5.24, 1.45, 6.95], "Si77": [10.28, 5.66, 4.12], "Si94": [10.82, 7.76, 6.18], "Si97": [7.48, 4.63, 5.2], "Si98": [9.57, 2.62, 4.18], "Si106": [9.73, 5.26, 6.91], "C108": [8.88, 4.3, 4.1]}}, {"charge": "−2", "unpaired_electrons": 0, "lowest_of_the_charges_tried_at_fermi_levels": "above 6.09 eV", "formation_energy_in_r2scan_ev": 16.89, "correction_included_in_hse06_ev": 1.64, "bonds_of_the_added_C": "Si at 1.76, Si at 1.77, Si at 1.77 Å", "unpaired_electrons_tried_in_either_method": [0], "starts": {"HSE06": 1, "r²SCAN": 8}, "largest_force_ev_per_angstrom": 0.03, "relaxed_positions_of_atoms_that_moved_over_0.15_angstrom": {"O4": [7.28, 10.81, 3.28], "O5": [0.88, 3.2, 8.03], "O6": [8.38, 8.93, 1.82], "O7": [6.73, 3.22, 5.69], "O8": [9.24, 4.22, 11.57], "O14": [11.25, 5.14, 2.86], "O17": [7.32, 2.1, 10.55], "O19": [8.03, 5.23, 6.76], "O20": [9.42, 11.03, 7.01], "O23": [1.63, 3.55, 2.82], "O25": [4.2, -0.01, 2.44], "O26": [9.54, 4.3, 8.85], "O28": [9.71, 1.8, 5.55], "O35": [11.46, 3.13, 1.04], "O36": [10.49, 6.3, 10.58], "O37": [9.32, 6.97, 3.28], "O39": [0.38, 8.28, 6.77], "O42": [2.23, 10.09, 7.7], "O43": [5.54, 5.5, 2.18], "O44": [10.67, 4.1, 6.87], "O45": [3.55, 0.73, 8.71], "O46": [9.57, 8.64, 6.07], "O47": [8.54, 1.74, 3.29], "O48": [3.93, 4.29, 3.95], "O55": [4.78, 9.84, 8.35], "O57": [10.98, 6.55, 5.07], "O58": [6.31, 5.46, 4.68], "O59": [7.71, 11.31, 0.82], "O62": [10.12, 6.6, 7.52], "O63": [11.03, 2.56, 3.51], "O64": [5.35, 1.36, 7.02], "O65": [3.37, 1.84, 4.11], "Si77": [10.11, 5.68, 3.93], "Si82": [3.37, 10.52, 8.79], "Si86": [10.94, 3.3, 8.4], "Si89": [1.94, 8.65, 6.97], "Si90": [7.33, 10.12, 1.83], "Si91": [5.02, 5.47, 3.74], "Si94": [10.73, 7.5, 6.33], "Si97": [7.56, 4.59, 5.32], "Si98": [9.56, 2.69, 4.2], "Si106": [9.51, 5.09, 7.44], "C108": [9.0, 4.36, 4.32]}}], "notes_on_the_results": {"warnings": ["HSE06 often shares a hole between two O in silica, as at five of our six sites of Al there, where spin resonance finds it on one."]}}